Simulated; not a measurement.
{"series": "A metal's adatom takes a ligand from the terrace and desorbs (the element that it takes: Cl; the atoms of that element that it already has: 3; its other ligands, which are O atoms: 1; the atoms of that element on the cell's terrace: 6)", "what_changes": "the metal and its face", "about": "These values are gathered from the members' own records, and the series may have further members that aren't given here. A pair of members is compared in the methods that have both. The methods disagree on it if two put it in opposite orders, each by more than any stated margin, and it's otherwise too close to tell if one is within that margin. Signs are counted likewise. A percentage is null where the mean size is within the margin. Agreement between methods doesn't show that they're right.", "quantities": [{"quantity": "the barrier to the ligand's uptake, from the lowest earlier minimum, in eV"}, {"quantity": "the reaction energy of the ligand's uptake, to the lowest adsorbed product found, in eV", "methods_and_checks": ["Plane-wave PAW DFT on slabs in the DFT code, with no zero-point terms. A learned potential proposed the structures, r²SCAN+rVV10 converged them, and any other method is a single point on those. This sort of step hasn't been checked against measurements. In a related check of 14 measured bonds of H, O, Cl and I atoms to metals, r²SCAN+rVV10 overbound by a mean 12% (28% in the four with a halogen), where RPBE erred by 5%. RPBE has no dispersion term, so can put a state that dispersion binds, as it does a large adsorbed molecule, far too high. The methods' agreement is therefore also counted without it."], "agreement": {"margin": 0.03, "all methods but RPBE": {"on_each_pair's_order": {"agree": 1, "disagree": 0}}, "all methods": {"on_each_pair's_order": {"agree": 1, "disagree": 0}}, "rev-vdW-DF2 against r²SCAN+rVV10": {"on_each_pair's_order": {"agree": 1, "disagree": 0}, "mean_difference": -0.11, "mean_absolute_difference_as_percent_of_the_mean_size": 21.0}, "RPBE against r²SCAN+rVV10": {"on_each_pair's_order": {"agree": 1, "disagree": 0}, "mean_difference": -0.345, "mean_absolute_difference_as_percent_of_the_mean_size": 65.7}}}, {"quantity": "the desorption energy of the lowest adsorbed product found, in eV", "methods_and_checks": ["Plane-wave PAW DFT on slabs in the DFT code, with no zero-point terms. A learned potential proposed the structures, r²SCAN+rVV10 converged them, and any other method is a single point on those. This sort of step hasn't been checked against measurements. In a related check of 14 measured bonds of H, O, Cl and I atoms to metals, r²SCAN+rVV10 overbound by a mean 12% (28% in the four with a halogen), where RPBE erred by 5%. RPBE has no dispersion term, so can put a state that dispersion binds, as it does a large adsorbed molecule, far too high. The methods' agreement is therefore also counted without it."], "agreement": {"margin": 0.03, "all methods but RPBE": {"on_each_pair's_order": {"agree": 1, "disagree": 0}}, "all methods": {"on_each_pair's_order": {"agree": 1, "disagree": 0}}, "rev-vdW-DF2 against r²SCAN+rVV10": {"on_each_pair's_order": {"agree": 1, "disagree": 0}, "mean_difference": -0.555, "mean_absolute_difference_as_percent_of_the_mean_size": 10.2}, "RPBE against r²SCAN+rVV10": {"on_each_pair's_order": {"agree": 1, "disagree": 0}, "mean_difference": -2.89, "mean_absolute_difference_as_percent_of_the_mean_size": 53.2}}}, {"quantity": "the reaction energy, to the product in the gas, in eV", "methods_and_checks": ["Plane-wave PAW DFT on slabs in the DFT code, with no zero-point terms. A learned potential proposed the structures, r²SCAN+rVV10 converged them, and any other method is a single point on those. This sort of step hasn't been checked against measurements. In a related check of 14 measured bonds of H, O, Cl and I atoms to metals, r²SCAN+rVV10 overbound by a mean 12% (28% in the four with a halogen), where RPBE erred by 5%. RPBE has no dispersion term, so can put a state that dispersion binds, as it does a large adsorbed molecule, far too high. The methods' agreement is therefore also counted without it."], "agreement": {"margin": 0.03, "all methods but RPBE": {"on_each_pair's_order": {"agree": 1, "disagree": 0}}, "all methods": {"on_each_pair's_order": {"agree": 1, "disagree": 0}}, "rev-vdW-DF2 against r²SCAN+rVV10": {"on_each_pair's_order": {"agree": 1, "disagree": 0}, "mean_difference": -0.655, "mean_absolute_difference_as_percent_of_the_mean_size": 11.0}, "RPBE against r²SCAN+rVV10": {"on_each_pair's_order": {"agree": 1, "disagree": 0}, "mean_difference": -3.23, "mean_absolute_difference_as_percent_of_the_mean_size": 54.3}}}]}